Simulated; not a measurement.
{"formula": "Rb3PrPm2S6", "space_group": "C2/m", "property": "effective masses", "method": {"name": "r²SCAN+rVV10 without spin–orbit coupling or phonons, as the bare bands' conductivity masses, averaged over each edge's carriers at 300 K", "program": "Our DFT code and BoltzTraP2 26.3.1", "known_error": "We have no test with 4f electrons in the core, and in our tests against HSE06 with spin–orbit coupling, r²SCAN's mean masses were 8% off for the electrons of 12 semiconductors and 13% off for the holes of nine, which were mostly too light."}, "notes": ["A carrier's mass is the harmonic mean over directions.", "The distance to the next band is the least at one k-point, among the states within 0.1 eV of the edge.", "Real 4f levels, which are left out, can lie within the gap, and then take the place of a band edge.", "Spin–orbit coupling splits a degenerate valence top, and can make the holes' density-of-states mass lighter.", "Coordinates of k are in the reciprocal axes of the conventional cell.", "The remaining notes are on the crystal's structure and ground state.", "Pr and Pm are calculated as trivalent, with their 4f electrons held in the core, so those moments and levels are left out. Their PAW files are pslibrary's, regenerated with an added f projector that was set by agreement with VASP.", "The gap in r²SCAN+rVV10 is usually too narrow, but the 4f levels that are left out, above all Pr's and Tb's, can really lie inside a wide gap, and make the real one narrower still."], "structure": {"cell": {"a": 7.246, "b": 12.552, "c": 8.003, "beta": 107.57}, "sites": [["Rb", "2a", 0, 0, 0], ["Rb", "4g", 0, 0.3338, 0], ["Pr", "2d", 0, 0.5, 0.5], ["Pm", "4h", 0, 0.1666, 0.5], ["S", "4i", 0.2295, 0, 0.6998], ["S", "8j", 0.2351, 0.3315, 0.6997]], "relaxed_in": "r²SCAN+rVV10", "starting_structure": "a calculated one from the Alexandria database"}, "values": {"electron_mass_mₑ": 0.56, "electron_masses_by_direction_mₑ": {"along a": 0.5, "along b": 0.5, "normal to the ab plane": 0.71}, "electron_density_of_states_mass_mₑ": 1.4, "effective_density_of_conduction_states_at_300_K_per_cm3": 4e+19, "conduction_bottom_at": "zone-boundary point k = (0, 1, 0)", "distance_to_the_next_conduction_band_eV": 0.45, "hole_mass_mₑ": 0.99, "hole_masses_by_direction_mₑ": {"along b": 0.72, "along a": 0.72, "normal to the ab plane": 3.9}, "hole_density_of_states_mass_mₑ": 1.8, "effective_density_of_valence_states_at_300_K_per_cm3": 6.1e+19, "valence_top_at": "Γ", "distance_to_the_next_valence_band_eV": 0.0}, "ground_state": {"method": "r²SCAN+rVV10", "program": "our DFT code", "energy_above_hull_meV_per_atom": 1, "magnetic_order_without_4f_moments": "none"}, "notes_on_the_results": {"notes": ["Two bands meet at the valence top, to within 5 meV."]}, "run_times": {"this_property": ["Our DFT code, r²SCAN+rVV10 single point with band energies, 6 runs (12 atoms, 30 k-points): from 10 s (bands at 55 k-points) to 32 s (bands at 297 k-points) on 16 vCPUs, summing to 2.0 min.", "BoltzTraP2, band interpolation and Boltzmann transport (12 atoms, 8 bands, 711 irreducible k-points): 40 s on 4 vCPUs (AMD EPYC).", "Together these used 35 vCPU-minutes."]}}